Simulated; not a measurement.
{"formula": "LaGe", "space_group": "Cmcm", "property": "Bader charges", "method": {"name": "r²SCAN, with Bader's analysis of the density", "program": "our DFT code", "known_error": "In our tests on over 100 crystals, our DFT code's and VASP's mean charges of an element differed by 0.01 e in the median, and by about 0.3 e at most, in perchlorates, where our DFT code's match a calculation with all the electrons."}, "notes": ["A Bader charge is not an oxidation state: in a salt it's usually smaller, and in an alloy it also counts how the atoms share the space.", "Our own script averages the atoms' charges, and gives any maximum of the density on a bond between two like atoms of a non-metal or metalloid to those atoms.", "Electrons between the atoms, as in an electride, count as an atom's unless the density has a maximum there."], "values": {"mean_charges_e": {"La": 1.27, "Ge": -1.27}, "mean_basin_volumes_Å3": {"La": 25.4, "Ge": 28.5}}, "structure": {"cell": {"a": 4.582, "b": 13.891, "c": 6.772}, "sites": [["La", "4c", 0, 0.0466, 0.25], ["La", "4c", 0, 0.7737, 0.25], ["Ge", "8f", 0, 0.4004, 0.0568]], "relaxed_in": "r²SCAN", "starting_structure": "a measured one from the Crystallography Open Database"}, "ground_state": {"method": "r²SCAN", "program": "our DFT code", "energy_above_hull_meV_per_atom": 0, "magnetic_order": "none"}, "run_times": {"this_property": ["Our DFT code, r²SCAN single point with Bader charges (8 atoms, 432 k-points): 45 s on 4 vCPUs (AMD EPYC)."]}}